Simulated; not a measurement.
{"formula": "Tl4PbTe3", "space_group": "I4/mcm", "property": "relaxed structure and ground state", "method": {"name": "r²SCAN", "program": "ABINIT 10.8.3", "in_general": "The crystal is relaxed with density functional theory in ABINIT, a plane-wave PAW code, using r²SCAN, a meta-GGA functional, with spin. DFT starts from a learned potential's guess (PET-MAD or PET-OMat) where that lies near the starting structure, and from the starting structure too where the guess goes far. A few collinear magnetic orders are tried wherever a moment survives, and the relaxation keeps the starting symmetry unless such an order lowers it. All this is at 0 K, for perfectly ordered crystals, without zero-point energy, spin–orbit coupling, a Hubbard U or long-range dispersion forces. ABINIT's PAW files are the JTH set, which was made with PBE.", "caveats": ["Spin–orbit coupling, which is left out, may narrow or close this gap. In our tests on 186 insulators with lead, pooled over methods from PBE and r²SCAN to hybrids and G₀W₀, it took 0.3 eV off the gap in the median, and up to 1.4."]}, "values": {"volume_Å3_per_atom": 33.43, "density_g_per_cm3": 8.74, "formation_energy_eV_per_atom": -0.414, "band_gap_eV": 0.45, "least_direct_gap_eV": 0.45, "magnetic_order": "none"}, "structure": {"cell": {"a": 8.959, "c": 13.329}, "sites": [["Tl", "16l", 0.1461, 0.6461, 0.1591], ["Pb", "4c", 0, 0, 0], ["Te", "4a", 0, 0, 0.25], ["Te", "8h", 0.3342, 0.8342, 0]], "relaxed_in": "r²SCAN", "starting_structure": "a measured one from the Crystallography Open Database", "before_relaxation": {"space_group": "I4/mcm", "cell": {"a": 8.849, "c": 13.059}, "sites": [["Tl", "16l", 0.1476, 0.6476, 0.162], ["Pb", "4c", 0, 0, 0], ["Te", "4a", 0, 0, 0.25], ["Te", "8h", 0.336, 0.836, 0]]}}, "measured": ["Measured at an unlisted temperature: a = 8.849 Å and c = 13.059 Å (Inorganic Materials (USSR) 24, 1265, 1988; COD 1539243). The relaxed volume is 4.6% larger. In the measured cell, the relaxed fractional coordinates put every atom within 0.05 Å of its measured place."], "notes_on_the_results": {"notes": ["Relaxed Tl₄PbTe₃: space group I4/mcm, 16 atoms in the primitive cell, 33.43 Å³ per atom, 8.74 g/cm³", "Neighbours: Tl has 5 Te (1 at 3.19, 2 at 3.51 and 2 at 3.64 Å) and 4 Tl (2 at 3.57, 1 at 3.58 and 1 at 3.70 Å). Pb has 6 Te (2 at 3.33 and 4 at 3.34 Å) [PbTe₆ octahedron]. Te1 has 2 Pb at 3.33 Å and 8 Tl at 3.64 Å. Te2 has 6 Tl (2 at 3.19 and 4 at 3.51 Å) and 2 Pb at 3.34 Å.", "Formation energy: −0.414 eV per atom, from hcp Tl (space group P6_3/mmc), fcc Pb (space group Fm-3m) and trigonal Te (space group P3_121).", "Magnetism: no moments survive from a start with parallel spins.", "Band gap (r²SCAN): 0.45 eV, direct, at Γ. Spin–orbit coupling, which is left out, may narrow or close this gap. In our tests on 186 insulators with lead, pooled over methods from PBE and r²SCAN to hybrids and G₀W₀, it took 0.3 eV off the gap in the median, and up to 1.4."]}, "run_times": {"this_calculation": ["ABINIT, r²SCAN single point (16 atoms, 2×2×2 k-mesh, spin-polarised, light settings): 5.6 min on 16 vCPUs (Intel Xeon).", "The learned potential PET-OMat, finite-difference Hessian to precondition DFT's relaxation, 2 runs (16 atoms): 6 to 9 s each on 4 vCPUs (Intel Xeon).", "ABINIT, r²SCAN relaxation, 2 runs (16 atoms): 22 min (3×3×3 k-mesh, 4 steps) and 26 min (75 k-points, 3 steps) on 16 vCPUs (Intel Xeon).", "ABINIT, r²SCAN single point with band energies (16 atoms, 75 k-points, bands at 49 k-points): 15 min on 16 vCPUs (Intel Xeon).", "Together these used 19 vCPU-hours."]}}